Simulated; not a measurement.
{"material": "A free film of zinc blende (F-43m) ZnO with (110) faces, 8 layers of cations thick, at its crystal's own lattice, bare", "series": ["A free film of zinc blende (F-43m) ZnO with (110) faces, at its crystal's own lattice, bare. What changes is the thickness.", "A free film of a compound in the phase zinc blende (F-43m) with (110) faces, 8 layers of cations thick, at its crystal's own lattice, bare. What changes is the compound."], "method": "Plane-wave PAW DFT in VASP 6.6.1, with static nuclei and a 600 eV cutoff, on a neutral periodic film of Zn8O8 with 14 Å of vacuum and a dipole correction. It was cut from the crystal's r²SCAN+rVV10 structure (indexed on a cell of 4.545, 4.545 and 4.545 Å at 90.0°, 90.0° and 90.0°), with a face of 3.214 × 4.545 Å at 90.0°. Energies are on a 5×2 k-mesh that is shifted off Γ. Levels are on a 6×4 one with Γ, which can miss a band's edge, and so are HSE06's energies, as differences from r²SCAN+rVV10's. One-shot HSE06 is HSE06's energy and levels on r²SCAN+rVV10's orbitals, without self-consistency. There is no vibrational energy, substrate or electrode. The learned potential PET-MAD, with an electrostatic term of ours, relaxed 134 arrangements of a face on 1 cut between the layers of cations, with the inside held, and then 10 whole films. With its steps, r²SCAN+rVV10 relaxed 1 structure. No larger cell was searched, and no other phase unless the film fell into it. Every atom was free, with no symmetry. The other functionals' values are single points on that structure and on its crystal's. By our own marks, a film keeps its phase if at most a twentieth of its middle layers' bonds break, as few are new, and as vectors they lie within 0.35 Å of the crystal's on average. A bond that moves by over 1.2 Å counts as broken.", "known_errors": ["r²SCAN+rVV10's bare surface energies, as means over Wulff shapes, against 17 measured on oxides, nearly all by calorimetry on powders: 28% off on average (our mark is 25%), and 7 are too large in size; the changes between them are 79% off (mark 50%), and 37 of 49 go the right way. This missed our marks. The measurements disagree too: monoclinic ZrO2 has 3.45 J/m² by its heat of solution (Radha et al., 2009), and 1.93 by that of adsorbing water (Drazin and Castro, 2015).", "r²SCAN+rVV10's shifts of the outer atoms, against 18 from diffraction on TiO2, Al2O3, MgO and ZnO: 64% off on average (our mark is 40%), and 12 are too large in size; 16 of 18 have the right sign. This missed our marks.", "The crystals' ionisation energies in HSE06, one-shot or self-consistent, against 9 from photoemission on oxides and GaN: 7% off on average (our mark is 10%), and 3 are too large in size; the changes between them are 71% off (mark 50%), and 24 of 27 go the right way. This missed our marks.", "A search with twice the effort, from another seed, found a lower form, by over 0.02 J/m², in 0 of 40 bare films that keep their phase. The largest gain was 0.00 J/m², or 0% of their mean surface energy.", "The records give the forms so found, but a film with no such start may have missed as much.", "In PBEsol, Quantum ESPRESSO's energies for each area differ from VASP's by 1.1% on average, in 82 of our bare films.", "On average over the 27 of our bare ZnO films that had both, one-shot HSE06 differs from self-consistent HSE06 by 0.4% in the energy for each area, +0.32 eV (+5.0%) in the ionisation energy and +0.09 eV (+3.4%) in the gap."], "thickness_at_the_crystal's_density_nm": 1.29, "r²SCAN+rVV10_phase": "Of the 24 bonds that its middle has as cut, it has broken 0, and it has made 0 new. As vectors they lie 0.06 Å from the crystal's. The coordination there is 4.0. So it keeps its phase.", "energies": {"about": "The film's energy over that of its crystal, for the area of its two faces, so it's their mean.", "surface_energy_J_per_m2": {"r²SCAN+rVV10": 1.34, "r²SCAN": 1.156, "PBEsol": 1.036, "LDA": 1.2, "one-shot HSE06": 1.027, "HSE06": 1.024, "spread_as_percent_of_the_main_value": 24}, "the_compound's_usual_phase": "wurtzite (P6₃mc)", "the_film's_energy_over_that_phase's_crystal_meV_per_cation": {"r²SCAN+rVV10": 322.6, "r²SCAN": 281.1, "PBEsol": 250.1, "LDA": 286.7, "one-shot HSE06": 256.9, "HSE06": 255.9}, "its_own_crystal's_part_of_that_meV_per_cation": {"r²SCAN+rVV10": 17.1, "r²SCAN": 17.6, "PBEsol": 13.9, "LDA": 13.2, "one-shot HSE06": 22.6, "HSE06": 22.5}}, "r²SCAN+rVV10_stress": {"about": "The film's stress beyond its crystal's, as the mean of its two faces. It's positive where a face would shrink, and x is along the cell's first axis.", "surface_stress_N_per_m": {"xx": -1.48, "yy": -0.09, "xy": 0.0}}, "levels_eV": {"the_top's_vacuum_over_the_bottom's": {"r²SCAN+rVV10": 0.0, "r²SCAN": 0.0, "PBEsol": 0.0, "LDA": 0.0, "HSE06": 0.0}, "about_the_edges": "Against the vacuum beside each face. The film's own edges are its last filled and first empty levels, wherever in the film they lie. The crystal's edges are those of the bulk, placed by the mean potential at the middle layers' cations, so they leave out surface states and confinement.", "the_film's_own_edges": {"r²SCAN+rVV10": {"top": {"ionisation_energy": 6.12, "electron_affinity": 4.74}, "bottom": {"ionisation_energy": 6.13, "electron_affinity": 4.75}, "gap": 1.38}, "one-shot HSE06": {"top": {"ionisation_energy": 7.19, "electron_affinity": 4.5}, "bottom": {"ionisation_energy": 7.2, "electron_affinity": 4.5}, "gap": 2.69}, "HSE06": {"top": {"ionisation_energy": 6.92, "electron_affinity": 4.28}, "bottom": {"ionisation_energy": 6.93, "electron_affinity": 4.28}, "gap": 2.64}}, "the_crystal's_edges": {"r²SCAN+rVV10": {"top": {"ionisation_energy": 6.23, "electron_affinity": 5.15}, "bottom": {"ionisation_energy": 6.23, "electron_affinity": 5.15}, "gap": 1.08}, "one-shot HSE06": {"top": {"ionisation_energy": 7.28, "electron_affinity": 4.83}, "bottom": {"ionisation_energy": 7.28, "electron_affinity": 4.83}, "gap": 2.45}, "HSE06": {"top": {"ionisation_energy": 7.03, "electron_affinity": 4.63}, "bottom": {"ionisation_energy": 7.03, "electron_affinity": 4.63}, "gap": 2.4}}}, "r²SCAN+rVV10_structure": {"about": "Coordinations are Hoppe's effective ones, with their weighted bond lengths. An anion's charge is Bader's, with its hydrogens'. A face's anions are those down to 1.2 Å under its outer layer of cations.", "space_group_within_0.05_A": "Pmn2_1", "its_cut_leaves_two_like_faces": true, "the_crystal": {"coordination": 4.0, "bond_A": 1.968, "bader_charge_e": 1.26, "anions": ["1 O on 4 cations at 1.97 Å, -1.26 e"]}, "layers_of_cations_from_the_top": {"coordination": [2.9, 4.0, 4.0, 4.0, 4.0, 4.0, 4.0, 2.9], "bond_A": [1.877, 1.968, 1.972, 1.969, 1.969, 1.972, 1.968, 1.877], "bader_charge_e": [1.22, 1.25, 1.25, 1.26, 1.26, 1.25, 1.25, 1.22]}, "spacings_between_them_A": [1.323, 1.685, 1.57, 1.637, 1.569, 1.686, 1.322], "their_changes_from_the_crystal's_percent": [-17.7, 4.9, -2.3, 1.8, -2.4, 4.9, -17.8], "each_face's_anions_and_any_foreign_ones_inside": {"top": ["1 O on 3 cations at 1.89 Å, -1.21 e"], "bottom": ["1 O on 3 cations at 1.89 Å, -1.21 e"]}, "cell_A": [[3.214, 0.0, 0.0], [0.0, 4.545, 0.0], [0.0, 0.0, 25.3]], "fractional_positions": {"O": "0.9863 0.2612 0.7228; 0.4866 0.7576 0.6587; 0.9871 0.2555 0.5960; 0.4877 0.7571 0.5314; 0.9884 0.2570 0.4686; 0.4894 0.7551 0.4040; 0.9906 0.2572 0.3413; 0.4916 0.7607 0.2772", "Zn": "0.4863 0.4565 0.7133; 0.9866 0.0041 0.6610; 0.4870 0.5058 0.5944; 0.9876 0.0077 0.5323; 0.4884 0.5076 0.4677; 0.9892 0.0054 0.4056; 0.4906 0.5035 0.3390; 0.9917 0.9560 0.2867"}}, "run_times": ["a crystal's r²SCAN+rVV10 relaxation in VASP, with steps from PET-MAD, 2 runs (2 to 4 atoms): 262 to 283 s each on 8 vCPUs (AMD EPYC).", "a search of the faces with the learned potential PET-MAD, 2 runs (16 atoms): 60 to 75 s each on 16 vCPUs (AMD EPYC).", "a film's r²SCAN+rVV10 relaxation in VASP, with steps from PET-MAD (16 atoms): 285 s on 16 vCPUs (AMD EPYC).", "a film's single points in VASP, in r²SCAN+rVV10, r²SCAN, PBEsol and the LDA, with Bader's charges by critic2 (16 atoms): 328 s on 16 vCPUs (AMD EPYC).", "a film's one-shot HSE06 single point in VASP, after one in r²SCAN+rVV10 (16 atoms): 345 s on 16 vCPUs (AMD EPYC).", "a film's HSE06 single point in VASP, after one in r²SCAN+rVV10 (16 atoms): 1,576 s on 32 vCPUs (Intel Xeon).", "a crystal's single points in VASP, in r²SCAN+rVV10, r²SCAN, PBEsol and the LDA, with Bader's charges by critic2, 3 runs (2 to 4 atoms): 149 to 258 s each on 8 vCPUs (AMD EPYC).", "a crystal's one-shot HSE06 single point in VASP, after one in r²SCAN+rVV10, 3 runs (2 to 4 atoms): 121 to 370 s each on 8 vCPUs (AMD EPYC, Intel Xeon).", "a crystal's HSE06 single point in VASP, after one in r²SCAN+rVV10, 2 runs (2 atoms): 2,282 to 2,350 s each on 16 vCPUs (AMD EPYC, Intel Xeon).", "a crystal's HSE06 single point in VASP, after one in r²SCAN+rVV10 (4 atoms): 2,383 s on 32 vCPUs (AMD EPYC)."]}